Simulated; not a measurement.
{"formula": "Fr2RbAsI6", "space_group": "Fm-3m", "property": "spin–orbit splittings at the band edges", "method": {"name": "r²SCAN with spin–orbit coupling", "program": "dft", "known_error": "In our tests on 11 semiconductors with no atom heavier than tellurium, r²SCAN's split-off energies were typically 5% under the measured ones (in Carrier and Wei, arXiv:cond-mat/0403409), while its gaps are usually too narrow, and its spin splittings have had only one test against measurement (Sakano et al., arXiv:1205.3005)."}, "notes": ["The bands, and so the gap, were made self-consistent with spin–orbit coupling, with no atom moved.", "The crystal has an inversion, which with time reversal keeps every level twofold, so no band's spins are split.", "The remaining notes are on the crystal's structure and ground state.", "Nearly all the compounds of Fr from which the hull is built are copies of like elements' compounds, so a missing competing phase is likelier than usual.", "The gap of a halide in r²SCAN+rVV10 is typically 25 to 35% too narrow, by our tests.", "With spin–orbit coupling a gap in r²SCAN+rVV10 is usually too narrow, so it needn't be nearer the real one than the gap without."], "caution": "Some of these results are doubtful; see the notes after them.", "values": {"r²SCAN_gap_without_the_coupling_eV": 2.56, "r²SCAN_gap_with_the_coupling_eV": 2.35, "valence_top_at": "Γ", "conduction_bottom_at": "L", "valence_spin_splitting_meV": 0, "valence_spin_splitting_coefficient_α_eV_Å": 0, "conduction_spin_splitting_meV": 0, "conduction_spin_splitting_coefficient_α_eV_Å": 0}, "structure": {"cell": {"a": 12.433}, "sites": [["Fr", "8c", 0.25, 0.25, 0.25], ["Rb", "4a", 0, 0, 0], ["As", "4b", 0.5, 0.5, 0.5], ["I", "24e", 0.2711, 0, 0]], "relaxed_in": "r²SCAN+rVV10", "starting_structure": "a guess, made by putting other elements into another crystal's structure, with its cell estimated from like compounds, by learned potentials and a fit to DFT's volumes"}, "ground_state": {"method": "r²SCAN+rVV10", "program": "dft", "energy_above_hull_meV_per_atom": 80, "magnetic_order": "none"}, "notes_on_the_results": {"notes": ["Without the coupling, the valence edge at Γ is a threefold level. With it, the second pair of levels there lies under 1 meV lower than the first, and the third 348 meV lower. The closest fit to one threefold level has a split-off energy of 348 meV. That doesn't count as a value, since without the coupling another level lies 534 meV lower, and the coupling here may be strong enough to mingle the two.", "Without the coupling, the conduction edge isn't a threefold level that lies clear of the other bands, so it gets no split-off energy."]}, "run_times": {"this_property": ["r²SCAN single point, 2 runs (10 atoms): 11 s (3×3×3 k-mesh) and 13 s (5×5×5 k-mesh) on 4 vCPUs (Intel Xeon).", "r²SCAN single point with band energies, 2 runs (10 atoms, 3×3×3 k-mesh): 19 s (bands at 13 k-points) and 21 s (bands at 22 k-points) on 4 vCPUs (Intel Xeon).", "r²SCAN+SOC single point with band energies (10 atoms, 3×3×3 k-mesh, with a search for the band edges over many further k-points): 2.3 min on 16 vCPUs (Intel Xeon).", "Together these used 41 vCPU-minutes."]}}